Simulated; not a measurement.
{"formula": "Y2RuB6", "space_group": "Pbam", "property": "Mössbauer parameters", "of": {"nucleus": "99Ru"}, "method": {"name": "r²SCAN", "program": "dft", "known_error": "In our tests its isomer shifts missed 11 measured ones by 0.06 mm/s on average, of a range of 1.9."}, "notes": ["The parameters are for atoms at rest. Velocities are for the γ ray of 89.4 keV. The coupling is eQVzz, for the excited level's tabulated quadrupole moment Q of +231 mb (Stone, IAEA, INDC(NDS)-0833, 2021).", "The isomer shift is against Ru metal, from the density at the nucleus by a straight line that is fitted to the measured shifts of 11 sites. Four of those are complex ions, which we calculated in salts of our own choice. We haven't compared this nucleus's calculated couplings with measured ones."], "structure": {"cell": {"a": 9.147, "b": 11.514, "c": 3.66}, "sites": [["Y", "4g", 0.056, 0.1271, 0], ["Y", "4g", 0.177, 0.414, 0], ["Ru", "4g", 0.1379, 0.6788, 0], ["B", "4h", 0.0157, 0.2871, 0.5], ["B", "4h", 0.0539, 0.5676, 0.5], ["B", "4h", 0.112, 0.969, 0.5], ["B", "4h", 0.1324, 0.8142, 0.5], ["B", "4h", 0.2096, 0.2331, 0.5], ["B", "4h", 0.2471, 0.5802, 0.5]], "relaxed_in": "r²SCAN", "starting_structure": "a calculated one from the Materials Project"}, "values": {"sites": {"Ru": {"isomer_shift_mm_per_s": -0.24, "quadrupole_coupling_mm_per_s": -0.24, "Vzz_1e21_V_per_m2": -3.09, "asymmetry": 0.27, "Vzz_axis": "at 54° to its shortest bond (to B)"}}}, "ground_state": {"method": "r²SCAN", "program": "dft", "energy_above_hull_meV_per_atom": 0, "magnetic_order": "none"}, "notes_on_the_results": {"notes": ["By Löwdin's projections, Ru's d orbitals hold 7.07 electrons, and dxy + dx²−y² − (dxz + dyz)/2 − dz² is −0.18, with z along the axis of Vzz. These counts move charge from anions to cations, so they compare only between sites with like neighbours, and to about 0.03 electron. A positive imbalance makes Vzz more positive, but uneven p orbitals, which aren't counted, often outweigh it."]}, "run_times": {"this_property": ["r²SCAN single point with electric field gradients, 2 runs (36 atoms): 15 s (144 k-points) and 18 s (240 k-points) on 16 vCPUs (AMD EPYC).", "r²SCAN single point (36 atoms, 240 k-points): 28 s on 16 vCPUs (AMD EPYC).", "Together these used 16 vCPU-minutes."]}}